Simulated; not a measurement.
{"property": "binding energies and charge levels of a defect pair", "host": "α-quartz SiO₂", "formula": "SiO2", "space_group": "P3_221", "defect": "Mg on a site of Si next to an interstitial Cu", "symbol": "Mg_Si–Cu_i", "method": "The defects' values and the gaps are calculated by DFT, and not measured. The main ones are the hybrid HSE06's, with PBE0's and r²SCAN's beside them where those were obtained. The program is the DFT code, a plane-wave PAW code, at 420 eV, with one mean-value k-point in each supercell. In every functional the cell is held at r²SCAN's lattice, and the host's sites and the distances between them are r²SCAN's. At each charge r²SCAN relaxed many starts in the small cell (sites, bonds made or broken, spins and random moves), and the best of those in the main cell. HSE06 then relaxed the best few at the charges that might be stable, with further starts where a carrier might settle on one atom. PBE0, whose gap is wider, relaxed HSE06's lowest states again. Charged cells have Kumagai and Oba's correction (Phys. Rev. B 89, 195205), by our own code, with the static permittivity. Band edges are the perfect crystal's in the same functional, a hybrid's from a coarse mesh plus r²SCAN's change to a fine one, and they aren't shifted to the measured gap. As a check of the size, r²SCAN's lowest structures were relaxed again in the large cell. There is no spin–orbit coupling, dispersion term or vibrational energy. Each run's spin is collinear and fixed. Open shells with no net spin were tried only on dangling bonds in a covalent crystal, or where some moments had turned over by themselves. Holes on separate anions were mostly tried only with parallel spins, so their net spin is undecided.", "known_error": "Against 60 measured levels of pairs, most of them in Si and none a deep one in an oxide, this method's HSE06 missed by 0.09 eV on average and by at most 0.42, so close levels or spins may be in the wrong order, and 14 of the 60 came out metastable or at or beyond a band's edge. Against 18 measured binding energies HSE06 missed by 0.21 eV on average and by at most 0.74, nearly always binding too strongly. Other functionals' values weren't checked against measurements. Levels in wide-gap oxides and nitrides are probably less sure, since they move with the share of exact exchange. The large cell moved about 95% of r²SCAN's levels and bindings by 0.09 eV or less, though it tends to move a layered host's further. Searching 61 defects again, with three times the random moves, found a lower state in HSE06 for 5 of them, by 0.2 to 0.5 eV, and at 7 of 183 stable charges.", "definitions": "The two parts are nearest neighbours of their kinds of site, and an interstitial lies beside its partner or on an atom beside it. A binding energy is the separate parts' energy less the pair's, so it's positive where they attract. At a fixed charge the parts share it in the cheapest way that their counted states allow, which may leave a hole (h⁺) or an electron (e⁻) to the crystal. At a given Fermi level each has its own stable charge, and electrons come and go at that level. A neutral defect is the lowest of its neutral state and its charged ones with their carriers given to the crystal, at the band's edge or self-trapped. Each charge has the lowest sites, shape and spin that were found for it, so a level may join states on unlike sites. Levels are thermodynamic. Stable charges, structures and unlabelled values are HSE06's. A level at or just beyond an edge is of a localised state, and may lie inside the real gap, above all where HSE06's is too narrow. Another functional's values are for the same charges, from its own valence band, and may lie outside its own gap. They're left out where no such state was obtained in it, or its lowest isn't counted. A state isn't counted if a carrier has over 30% of its weight spread on the far half of the atoms, so shallow, hydrogen-like levels are missing, and such a donor or acceptor shows as charged across the gap. Nor is one in which the host breaks down at an extreme charge, by joining its anions with more holes than the parts bring or by further atoms leaving their sites, though most that have a milder charge's shape do count, as do most pairs with v_O at +2. Such states weren't searched in full. A state's energy is its cell's less the perfect cell's, with its electrons exchanged at the valence band's top and no reservoir for its atoms. Its nearest atoms are in Å from its middle. An atom's moment is the spin in its share of the cell, which can be a neighbour's dangling bond's. A small v is a vacancy.", "notes_with_values_in_HSE06_unless_they_name_another_method": ["Some of these results are doubtful; see the notes after them."], "band_gap_eV": {"HSE06": 7.78, "PBE0": 8.55, "r2SCAN": 6.6}, "binding_energies": {"at_fixed_charge": [{"reaction": "Mg_Si(0) + Cu_i(+2) → Mg_Si–Cu_i(+2)", "binding_eV": {"HSE06": 1.92, "PBE0": 1.93, "r2SCAN": 2.28, "r2SCAN_in_the_large_cell": 2.23}}, {"reaction": "Mg_Si(0) + Cu_i(+1) → Mg_Si–Cu_i(+1)", "binding_eV": {"HSE06": 2.93, "PBE0": 2.93}}, {"reaction": "Mg_Si(-1) + Cu_i(+1) → Mg_Si–Cu_i(0)", "binding_eV": {"HSE06": 3.9, "PBE0": 3.91, "r2SCAN": 3.56, "r2SCAN_in_the_large_cell": 3.54}}, {"reaction": "Mg_Si(-2) + Cu_i(+1) → Mg_Si–Cu_i(-1)", "binding_eV": {"HSE06": 2.97, "PBE0": 2.97, "r2SCAN": 2.91, "r2SCAN_in_the_large_cell": 2.89}}, {"reaction": "Mg_Si(-2) + Cu_i(-1) → Mg_Si–Cu_i(-3)", "binding_eV": {"HSE06": -0.42, "PBE0": -0.42, "r2SCAN": -0.41, "r2SCAN_in_the_large_cell": -0.23}}], "by_fermi_level_in_HSE06": [{"fermi_level": "the valence band's top", "reaction": "Mg_Si(+1) + Cu_i(+2) + e⁻ → Mg_Si–Cu_i(+2)", "doubt": "Undecided, since in HSE06 it would move by -1.6 eV with the rearranged states that aren't counted.", "binding_eV": {"HSE06": 0.76}}, {"fermi_level": "mid-gap", "reaction": "Mg_Si(-2) + Cu_i(+1) → Mg_Si–Cu_i(0) + e⁻", "binding_eV": {"HSE06": 3.03}}, {"fermi_level": "the conduction band's bottom", "reaction": "Mg_Si(-2) + Cu_i(-1) → Mg_Si–Cu_i(-3)", "binding_eV": {"HSE06": -0.42}}], "between_neutral_defects_in_HSE06": {"binding_eV": {"HSE06": 8.23}, "with_their_carriers_in_the_crystal": []}}, "stable_charges_in_HSE06": [2, 1, 0, -1, -3], "charge_transition_levels": [{"transition": "(+2/+1)", "above_valence_band_eV": {"HSE06": 0.37, "PBE0": 0.76}, "below_conduction_band_in_HSE06_eV": 7.41}, {"transition": "(+1/0)", "above_valence_band_eV": {"HSE06": 1.17, "PBE0": 1.56}, "below_conduction_band_in_HSE06_eV": 6.61}, {"transition": "(0/-1)", "above_valence_band_eV": {"HSE06": 3.95, "PBE0": 4.35, "r2SCAN": 3.11, "r2SCAN_in_the_large_cell": 3.09}, "below_conduction_band_in_HSE06_eV": 3.83}, {"transition": "(-1/-3)", "above_valence_band_eV": {"HSE06": 7.55, "PBE0": 7.94, "r2SCAN": 6.61, "r2SCAN_in_the_large_cell": 6.53}, "below_conduction_band_in_HSE06_eV": 0.24}], "levels_of_metastable_charges_between": [{"transition": "(-2/-3)", "above_valence_band_eV": {"HSE06": 7.08, "r2SCAN": 6.26}, "below_conduction_band_in_HSE06_eV": 0.7}], "parts_alone": {"Mg_Si": {"stable_charges_in_HSE06": [1, 0, -1, -2], "charge_transition_levels": [{"transition": "(+1/0)", "above_valence_band_eV": {"HSE06": 1.17, "r2SCAN": 0.16, "r2SCAN_in_the_large_cell": 0.15}, "below_conduction_band_in_HSE06_eV": 6.62}, {"transition": "(0/-1)", "above_valence_band_eV": {"HSE06": 2.14, "PBE0": 2.54, "r2SCAN": 1.19, "r2SCAN_in_the_large_cell": 1.19}, "below_conduction_band_in_HSE06_eV": 5.65}, {"transition": "(-1/-2)", "above_valence_band_eV": {"HSE06": 3.03, "PBE0": 3.41, "r2SCAN": 2.46, "r2SCAN_in_the_large_cell": 2.44}, "below_conduction_band_in_HSE06_eV": 4.76}]}, "Cu_i": {"stable_charges_in_HSE06": [2, 1, -1], "charge_transition_levels": [{"transition": "(+2/+1)", "above_valence_band_eV": {"HSE06": 1.38, "PBE0": 1.76, "r2SCAN": 0.52, "r2SCAN_in_the_large_cell": 0.55}, "below_conduction_band_in_HSE06_eV": 6.41}, {"transition": "(+1/-1)", "above_valence_band_eV": {"HSE06": 5.85, "PBE0": 6.25, "r2SCAN": 4.95, "r2SCAN_in_the_large_cell": 4.97}, "below_conduction_band_in_HSE06_eV": 1.93}], "levels_of_metastable_charges_between": [{"transition": "(+1/0)", "above_valence_band_eV": {"HSE06": 6.47, "r2SCAN": 5.47}, "below_conduction_band_in_HSE06_eV": 1.32}, {"transition": "(0/-1)", "above_valence_band_eV": {"HSE06": 5.24, "r2SCAN": 4.44}, "below_conduction_band_in_HSE06_eV": 2.54}]}}, "states": [{"method": "HSE06", "charge": 3, "stable_for_fermi_levels_eV": null, "net_spin_μB": 4, "structure": "One Mg lies between the sites, with 5 O at 1.95 to 2.47 Å. One Cu lies between the sites, with 3 O at 1.85 to 1.95 Å. A 4-fold site of Si is empty, 1.63 Å from the Mg and 2.32 Å from the Cu. Those two atoms are 3.47 Å apart. Its largest moments, in μB, are 0.95 on O, 0.88 on O, 0.83 on O and 0.80 on Cu.", "energy_eV": {"HSE06": -7908.333}, "of_which_Kumagai_Oba_correction_eV": 3.451}, {"method": "HSE06", "charge": 2, "stable_for_fermi_levels_eV": [0.0, 0.37], "net_spin_μB": 3, "structure": "One Mg lies 0.38 Å from a 4-fold site of Si, with 4 O at 1.91 to 1.95 Å. One Cu lies between the sites, with 3 O at 1.85 to 1.94 Å. Those two atoms are 2.75 Å apart. Its largest moments, in μB, are 0.86 on O, 0.85 on O, 0.76 on Cu and 0.10 on O.", "energy_eV": {"HSE06": -7909.263}, "of_which_Kumagai_Oba_correction_eV": 1.629, "nearest_atoms": ["Mg 0.59 1.20 -0.31", "Cu -0.59 -1.20 0.31", "O -0.66 0.52 0.98", "O 0.42 -0.50 -1.16", "O -0.02 2.84 -1.12", "O -0.67 -3.14 0.38", "O 2.29 1.48 0.59"], "next_state_found": {"method": "HSE06", "higher_by_eV": {"HSE06": 0.03}, "net_spin_μB": 3, "structure": "One Mg lies between the sites, with 5 O at 1.97 to 2.30 Å. One Cu lies between the sites, with 5 O at 1.85 to 2.35 Å. A 4-fold site of Si is empty, 1.79 Å from the Mg and 1.67 Å from the Cu. Those two atoms are 2.92 Å apart. Its largest moments, in μB, are 0.99 on Cu, 0.86 on O, 0.53 on O, 0.20 on O and 0.18 on O."}}, {"method": "HSE06", "charge": 1, "stable_for_fermi_levels_eV": [0.37, 1.17], "net_spin_μB": 2, "structure": "One Mg lies 0.40 Å from a 4-fold site of Si, with 4 O at 1.80 to 1.98 Å. One Cu lies between the sites, with 3 O at 1.84 to 1.95 Å. Those two atoms are 2.78 Å apart. Its largest moments, in μB, are 0.88 on O, 0.76 on Cu and 0.10 on O.", "energy_eV": {"HSE06": -7908.895}, "of_which_Kumagai_Oba_correction_eV": 0.49, "nearest_atoms": ["Mg 0.52 1.24 -0.34", "Cu -0.52 -1.24 0.34", "O -0.01 2.81 -1.05", "O -0.61 0.45 1.04", "O 0.44 -0.53 -1.15", "O -0.63 -3.19 0.35", "O 2.29 1.45 0.53"], "next_state_found": {"method": "HSE06", "higher_by_eV": {"HSE06": 0.01}, "net_spin_μB": 0, "structure": "One Mg lies 0.42 Å from a 4-fold site of Si, with 4 O at 1.81 to 1.95 Å. One Cu lies between the sites, with 3 O at 1.84 to 1.95 Å. Those two atoms are 2.75 Å apart. Its largest moments, in μB, are 0.87 on O, -0.76 on Cu and -0.10 on O. With opposed moments it may be a broken-symmetry stand-in, in which case the true spin state and the gaps to other spins may differ."}}, {"method": "HSE06", "charge": 0, "stable_for_fermi_levels_eV": [1.17, 3.95], "net_spin_μB": 1, "structure": "One Mg lies 0.45 Å from a 4-fold site of Si, with 4 O at 1.82 to 2.01 Å. One Cu lies between the sites, with 3 O at 1.82 to 1.95 Å. Those two atoms are 2.80 Å apart. Its largest moments, in μB, are 0.75 on Cu and 0.10 on O.", "energy_eV": {"HSE06": -7907.724}, "of_which_Kumagai_Oba_correction_eV": 0, "nearest_atoms": ["Mg -1.36 0.14 0.31", "Cu 1.36 -0.14 -0.31", "O -2.26 1.55 1.03", "O -0.04 0.81 -1.02", "O -2.26 -1.32 -0.34", "O 0.31 -0.52 1.22", "O 3.12 -0.98 -0.32"], "next_state_found": {"method": "HSE06", "higher_by_eV": {"HSE06": 0.1}, "net_spin_μB": 1, "structure": "One Mg lies 0.43 Å from a 4-fold site of Si, with 4 O at 1.81 to 1.99 Å and 1 Cu at 2.47 Å. One Cu lies between the sites, with 5 O at 1.87 to 2.40 Å and 1 Mg at 2.47 Å. Those two atoms are 2.47 Å apart. Its largest moments, in μB, are 0.77 on Cu."}}, {"method": "HSE06", "charge": -1, "stable_for_fermi_levels_eV": [3.95, 7.55], "net_spin_μB": 0, "structure": "One Cu lies between the sites, with 4 O at 1.98 to 2.52 Å. One Mg lies 0.42 Å from a 4-fold site of Si, with 4 O at 1.84 to 1.96 Å. Those two atoms are 2.71 Å apart.", "energy_eV": {"HSE06": -7903.771}, "of_which_Kumagai_Oba_correction_eV": 0.223, "nearest_atoms": ["Cu 1.34 0.17 0.12", "Mg -1.34 -0.17 -0.12", "O -2.34 -1.57 -0.78", "O -2.28 1.27 0.55", "O -0.02 -0.80 1.19", "O 0.02 0.47 -1.37", "O 3.15 0.92 0.58"], "next_state_found": {"method": "HSE06", "higher_by_eV": {"HSE06": 0.07}, "net_spin_μB": 0, "structure": "One Cu lies between the sites, with 4 O at 1.97 to 2.50 Å. One Mg lies 0.41 Å from a 4-fold site of Si, with 4 O at 1.84 to 1.96 Å. Those two atoms are 2.67 Å apart."}}, {"method": "HSE06", "charge": -2, "stable_for_fermi_levels_eV": null, "net_spin_μB": 1, "structure": "One Cu lies between the sites, with 4 O at 2.04 to 2.63 Å and 1 Si at 2.32 Å. One Mg lies 0.32 Å from a 4-fold site of Si, with 4 O at 1.85 to 1.95 Å. Those two atoms are 2.82 Å apart. Its largest moments, in μB, are 0.32 on Cu, 0.28 on Si, 0.13 on O and 0.13 on O.", "energy_eV": {"HSE06": -7895.756}, "of_which_Kumagai_Oba_correction_eV": 1.096}, {"method": "HSE06", "charge": -3, "stable_for_fermi_levels_eV": [7.55, 7.78], "net_spin_μB": 0, "structure": "One O lies between the sites, with 2 Si at 1.64 to 1.78 Å. One O lies between the sites, with 2 Si at 1.60 to 1.82 Å and 1 Mg at 2.04 Å. One Cu lies about midway between a 4-fold site of Si and a 2-fold site of O, both empty, with 3 O at 2.03 to 2.46 Å and 1 Si at 2.18 Å. One Mg lies between the sites, with 6 O at 1.87 to 2.42 Å. A 2-fold site of O is empty, 1.51 Å from the O, 1.04 Å from the O and 5.26 Å from the Cu. Of the host's other atoms, these have drawn together: Si–Si from 3.06 to 2.55 Å.", "energy_eV": {"HSE06": -7888.676}, "of_which_Kumagai_Oba_correction_eV": 2.479, "nearest_atoms": ["O 2.22 -0.84 -1.70", "O 0.16 -0.72 -0.42", "Cu -2.74 1.67 2.06", "Mg -0.52 0.34 1.18", "Si 1.94 -0.96 -0.10", "Si -0.79 -0.82 -1.71", "Si 3.99 -0.73 -1.60", "O -1.03 2.01 0.51", "O -0.70 0.74 3.09", "O -2.52 -0.12 1.14", "Si -3.06 3.32 3.45", "O 1.71 0.30 1.07", "O 3.65 -0.95 0.04", "O -2.15 -1.47 -1.15"], "next_state_found": {"method": "HSE06", "higher_by_eV": {"HSE06": 0.02}, "net_spin_μB": 0, "structure": "One O lies between the sites, with 2 Si at 1.70 to 1.78 Å, 1 Mg at 1.92 Å and 1 O at 2.22 Å. One Cu lies 0.90 Å from a 2-fold site of O, with 2 O at 1.95 to 2.48 Å and 1 Si at 2.18 Å. One Mg lies between the sites, with 4 O at 1.86 to 2.00 Å. A 4-fold site of Si is empty, 3.41 Å from the O, 1.12 Å from the Cu and 1.61 Å from the Mg."}}], "search": {"charges_tried": [-5, -4, -3, -2, -1, 0, 1, 2, 3], "r2SCAN_relaxations_in_the_small_cell": 637, "r2SCAN_relaxations_in_the_main_cell": 87, "HSE06_relaxations": 28}, "host_crystal": {"lattice": "relaxed in r²SCAN", "primitive_cell_Å": ["4.9208 0.0000 0.0000", "-2.4604 4.2615 0.0000", "0.0000 0.0000 5.4165"], "atoms_Å": ["Si 2.3079 0.0000 3.6110", "Si -1.1539 1.9987 1.8055", "Si 1.3064 2.2628 0.0000", "O -1.0889 3.1153 2.9720", "O 0.3069 1.7608 1.1665", "O 0.7820 3.6469 4.7775", "O 3.2424 0.6146 2.4444", "O 1.3715 1.1462 4.2499", "O 2.7673 2.5007 0.6389"], "static_permittivity_in_r2SCAN_xx_yy_zz": [4.4, 4.4, 4.6], "supercells": {"small": {"atoms": 72, "nearest_image_Å": 10.1}, "main": {"atoms": 144, "nearest_image_Å": 13, "matrix": [[-2, 1, 0], [-2, -3, 0], [2, 1, 2]], "k_point": [0.23, -0.23, -0.25]}, "large": {"atoms": 288, "nearest_image_Å": 16.9}}}, "notes_on_the_results": {"notes_with_values_in_HSE06_unless_they_name_another_method": ["Mg_Si–Cu_i(+2) has another spin within 0.1 eV, so its spin is undecided.", "Mg_Si–Cu_i(+1) is metastable: in r²SCAN the same atoms are 0.54 eV lower as another defect, which isn't counted and wasn't itself searched. There: One Mg lies between the sites, with 4 O at 1.89 to 2.05 Å. One Cu lies 0.48 Å from a 4-fold site of Si, with 4 O at 1.75 to 2.00 Å. Those two atoms are 2.73 Å apart. Its largest moments, in μB, are 0.95 on Cu, 0.36 on O, 0.36 on O, 0.10 on O and 0.10 on O.", "Mg_Si–Cu_i(+1) has another spin within 0.1 eV, so its spin is undecided.", "Mg_Si–Cu_i(0) is metastable: in r²SCAN the same atoms are 0.17 eV lower as another defect, which isn't counted and wasn't itself searched. There: One Mg lies between the sites, with 5 O at 1.92 to 2.22 Å and 1 Cu at 2.51 Å. One Cu lies 0.68 Å from a 4-fold site of Si, with 4 O at 1.76 to 2.14 Å and 1 Mg at 2.51 Å. Those two atoms are 2.51 Å apart. Its largest moments, in μB, are 0.71 on Cu and 0.10 on O.", "Mg_Si–Cu_i(-3) has more of the host's atoms off their sites than at -1, so its further carriers may be held by the rearranged host as much as by the defect.", "Mg_Si–Cu_i(-3) fits a point charge poorly, so its correction may be off by 0.2 eV, by a rough estimate.", "In r²SCAN, at some Fermi levels, the atoms of Mg_Si–Cu_i are lower as another defect of charge +1, which isn't counted. There: One Mg lies between the sites, with 4 O at 1.89 to 2.05 Å. One Cu lies 0.48 Å from a 4-fold site of Si, with 4 O at 1.75 to 2.00 Å. Those two atoms are 2.73 Å apart. Its largest moments, in μB, are 0.95 on Cu, 0.36 on O, 0.36 on O, 0.10 on O and 0.10 on O.", "Mg_Si(+1) has more of the host's atoms off their sites than at -2, so its further carriers may be held by the rearranged host as much as by the defect.", "Mg_Si(+1) wasn't searched in full, and its shape wasn't carried to further charges or to pairs, so a pair's binding against it may be too weak.", "Mg_Si(0) has more of the host's atoms off their sites than at -2, so its further carriers may be held by the rearranged host as much as by the defect.", "Mg_Si(+2) has a state in which atoms of the host have joined or left their sites to take the further holes, which isn't counted. It would lie under the less positive charges for a Fermi level below 1.37 eV.", "Cu_i(-1) has more of the host's atoms off their sites than at +1, so its further carriers may be held by the rearranged host as much as by the defect."]}, "run_times": ["search of many r²SCAN relaxations, four at a time, in the small cell, 13 runs (72 to 73 atoms): 774 to 2,484 s each on 16 vCPUs (AMD EPYC).", "r²SCAN relaxation, in the main cell, 88 runs: 29 to 383 s each on 8 vCPUs (AMD EPYC, Intel Xeon).", "HSE06 band edges, in the primitive cell (9 atoms): 14 s on 32 vCPUs (AMD EPYC).", "r²SCAN band edges, in the primitive cell, 2 runs (9 atoms): 5 to 16 s each on 32 vCPUs (AMD EPYC).", "HSE06 relaxation, in the main cell, 29 runs: 5 to 26 s each on one H100.", "r²SCAN relaxation, in the large cell: 27 s on 32 vCPUs (AMD EPYC).", "r²SCAN relaxation, in the large cell, 5 runs: 6 to 10 s each on one H100.", "PBE0 relaxation, in the main cell, 6 runs: 5 to 12 s each on one H100.", "PBE0 band edges, in the primitive cell (9 atoms): 12 s on 32 vCPUs (AMD EPYC)."]}